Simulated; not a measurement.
{"formula": "Au6InGa2", "space_group": "C2/c", "property": "plasma frequency and Fermi velocity", "method": {"name": "r²SCAN", "program": "The DFT code and BoltzTraP2 26.3.1", "known_error": "In our tests on 28 metals, its plasma frequencies missed the measured ones by 13% in the median and were mostly too high, most of all in the magnets Fe and FeSn, at 1.7 and 2.6 times the measured."}, "notes": ["The sums over the Fermi surface are at 300 K, without spin–orbit coupling. The plasma frequency is Drude's, unscreened. All electrons are taken to have one mean free path λ, which isn't calculated. Correlations that make electrons heavier are left out."], "caution": "Some of these results are doubtful; see the notes after them.", "values": {"plasma_frequency_eV": 5.85, "rms_fermi_velocity_1e5_m_per_s": 9.54, "resistivity_times_mean_free_path_1e-16_ohm_m2": 14.6, "lowest_plasma_frequency_eV": 5.25, "highest_plasma_frequency_eV": 6.65, "resistivity_times_mean_free_path_along_best_axis_1e-16_ohm_m2": 11.9, "resistivity_times_mean_free_path_along_worst_axis_1e-16_ohm_m2": 17.4}, "structure": {"cell": {"a": 16.928, "b": 9.042, "c": 4.426, "beta": 102.13}, "sites": [["Au", "8f", 0.0697, 0.1011, 0.0435], ["Au", "8f", 0.1139, 0.3938, 0.3027], ["Au", "8f", 0.2461, 0.3945, 0.853], ["In", "4e", 0, 0.6427, 0.25], ["Ga", "8f", 0.1625, 0.1557, 0.6045]], "relaxed_in": "r²SCAN", "starting_structure": "a calculated one from the Alexandria database"}, "ground_state": {"method": "r²SCAN", "program": "dft", "energy_above_hull_meV_per_atom": 28, "magnetic_order": "none"}, "notes_on_the_results": {"notes": ["The plasma frequency is 6.65 eV at 16° from the normal to the ab plane, 5.56 along b and 5.25 at 16° from a, with a root mean square of 5.85. On their own k-mesh, these sums have 0.27 states per eV and atom at the Fermi level.", "The resistivity times λ is 11.9 × 10⁻¹⁶ Ω m² at 13° from the normal to the ab plane, 15.6 along b and 17.4 at 13° from a, with a harmonic mean of 14.6.", "A check of the slopes at some points suggests that the interpolation makes the plasma frequency about 3% too low."]}, "run_times": {"this_property": ["r²SCAN single point with band energies, 36 runs (18 atoms, 135 k-points): from 27 s (bands at 186 k-points) to 3.0 min (bands at 502 k-points) on 16 vCPUs, summing to 53 min.", "BoltzTraP2, band interpolation and Boltzmann transport, 4 runs (18 atoms): from 6 s (9 bands, 69 irreducible k-points) to 24 s (10 bands, 1,378 irreducible k-points) on 4 vCPUs (AMD EPYC), summing to 55 s.", "BoltzTraP2, band interpolation and Boltzmann transport, 2 runs (18 atoms, 10 bands): 44 s (3,944 irreducible k-points) and 6.6 min (10,858 irreducible k-points) on 32 vCPUs.", "Together these used 18 vCPU-hours."]}}